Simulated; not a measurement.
{"formula": "BaCuAs", "space_group": "P6_3/mmc", "property": "surface energy and work function", "of": {"face": "(1 0 -1 0)", "termination": "half a plane of Ba, with CuAs at 1.25 Å beneath it as cut"}, "method": {"name": "r²SCAN+rVV10 on a slab", "program": "dft", "known_error": "In our r²SCAN tests, work functions were 0.2 eV too low on average and up to 0.7 (37 faces of 16 crystals), and five elements' mean surface energies within 21% of measurement; compounds' are untested."}, "notes": ["Those differ slightly, which adds to the error of any difference between the runs, and can by itself fail a check.", "The surface stress is rough: in our test on one face of a metal, it went from 0.8 to 1.9 N/m with the mesh and the thickness.", "The cut leaves half of one plane on each side, and a face that ends in a whole plane can have very different values.", "The cut breaks 15.1 Ba–As (3.39 Å), 15.1 Ba–Cu (3.39 Å) and 5.0 Cu–As (2.49 Å) bonds per nm², for the two new faces together.", "The slab is bare and stoichiometric. A learned potential (PET-OMat) chose its cut and starting positions, from which r²SCAN+rVV10 relaxed it. A reconstruction may have been missed, and no other thickness was tried."], "caution": "Some of these results are doubtful; see the notes after them.", "structure": {"cell": {"a": 4.315, "c": 9.19}, "sites": [["Ba", "2a", 0, 0, 0], ["Cu", "2c", "1/3", "2/3", 0.25], ["As", "2d", "1/3", "2/3", 0.75]], "relaxed_in": "r²SCAN+rVV10", "starting_structure": "a calculated one from the Materials Project", "slab": {"atoms": 24, "thickness_A": 14.9, "surface_cell": {"a": 4.32, "b": 9.19, "gamma": 90.0}}}, "values": {"surface_energy_J_per_m2": 1.07, "work_function_eV": null, "tensile_surface_stress_averaged_over_directions_N_per_m": -0.6, "outer_atoms_move_out_from_slab_middle_A": {"Ba": -0.11}}, "ground_state": {"method": "r²SCAN+rVV10", "program": "dft", "energy_above_hull_meV_per_atom": 0, "magnetic_order": "none"}, "notes_on_the_results": {"notes": ["The crystal has next to no gap, but the slab has one of 0.38 eV, and its Fermi level is taken at the middle of that. So its levels are unreliable, and aren't given as values."]}, "run_times": {"this_property": ["The learned potential PET-OMat, first guess at the structure, which DFT may not use (6 atoms): 8 s on 4 vCPUs (Intel Xeon).", "The learned potential PET-OMat, screening and relaxations of candidate slabs, 3 runs (at most 112 atoms): from 19 s (1 face) to 2.3 min (13 faces) on 16 vCPUs (AMD EPYC), summing to 3.5 min.", "r²SCAN+rVV10 relaxation in a fixed cell, 3 runs (cell with vacuum): from 38 s (24 atoms, 45 k-points, 5 steps) to 77 s (24 atoms, 36 k-points, 6 steps) on 16 vCPUs (AMD EPYC), summing to 2.8 min.", "r²SCAN+rVV10 single point, 3 runs: from 29 s (12 atoms, 832 k-points) to 95 s (24 atoms, 78 k-points, cell with vacuum) on 16 vCPUs (AMD EPYC), summing to 3.0 min.", "r²SCAN+rVV10 single point, 2 runs (6 atoms): 78 s (1,404 k-points) and 92 s (1,495 k-points) on 4 vCPUs (AMD EPYC).", "r²SCAN+rVV10 single point with band energies, 2 runs (bands at 21 k-points, cell with vacuum): 70 s (30 atoms, 65 k-points) and 2.0 min (24 atoms, 78 k-points) on 16 vCPUs (AMD EPYC).", "r²SCAN+rVV10 single point (24 atoms, 104 k-points, cell with vacuum): 2.3 min on 16 vCPUs (AMD EPYC).", "Together these used 4.1 vCPU-hours.", "These runs were for 3 cuts of its faces together."]}}